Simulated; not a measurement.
{"formula": "Zr4Ru7Si6", "space_group": "Im-3m", "property": "Bader charges", "method": {"name": "r²SCAN, with Bader's analysis of the density", "program": "our DFT code", "known_error": "In our tests on over 100 crystals, our DFT code's and VASP's mean charges of an element differed by 0.01 e in the median, and by about 0.3 e at most, in perchlorates, where our DFT code's match a calculation with all the electrons."}, "notes": ["Sites are numbered by element in the order of the structure's list, and are given only where an element's atoms differ by 0.05 e or more.", "A Bader charge is not an oxidation state: in a salt it's usually smaller, and in an alloy it also counts how the atoms share the space.", "Our own script averages the atoms' charges, and gives any maximum of the density on a bond between two like atoms of a non-metal or metalloid to those atoms.", "Electrons between the atoms, as in an electride, count as an atom's unless the density has a maximum there."], "values": {"mean_charges_e": {"Zr": 1.75, "Ru": -0.82, "Si": -0.21}, "charges_of_unlike_sites_e": {"Ru1": -0.97, "Ru2": -0.8}, "mean_basin_volumes_Å3": {"Zr": 12.6, "Ru": 17.2, "Si": 14.6}}, "structure": {"cell": {"a": 8.027}, "sites": [["Zr", "8c", 0.25, 0.25, 0.25], ["Ru", "2a", 0, 0, 0], ["Ru", "12d", 0.25, 0, 0.5], ["Si", "12e", 0.3131, 0, 0]], "relaxed_in": "r²SCAN", "starting_structure": "a calculated one from the Alexandria database"}, "ground_state": {"method": "r²SCAN", "program": "our DFT code", "energy_above_hull_meV_per_atom": 46, "magnetic_order": "none"}, "run_times": {"this_property": ["Our DFT code, r²SCAN single point with Bader charges (17 atoms, 7×7×7 k-mesh): 44 s on 4 vCPUs (Intel Xeon)."]}}